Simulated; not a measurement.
{"formula": "C17H12Cl2FeO", "space_group": "P-1", "property": "orbital make-up of the electronic states", "method": {"name": "r²SCAN+rVV10, with Löwdin's projections of the states", "program": "our DFT code", "known_error": "In our tests on 61 crystals, our DFT code and VASP agreed within 0.05 eV on a centre and 1 point on a share nine times in ten, but another choice of orbitals often changes a share by 10 to 60% of itself, and typically moves a centre by 0.1 eV, or by 0.3 for an early metal's d and 0.7 for a metal's p."}, "notes": ["Our DFT code projects the states on free atoms' orbitals, made orthogonal by Löwdin's method, and our own script averages over energy, so counts and shares are approximate.", "A shell's centre is the mean energy of the middle 80% of its filled states, over all its element's atoms, and its marks are the means around their 10% and 90% points. Its count includes its share of the bonds, so a formally empty shell has one too.", "What a shell has below the lowest energy that is counted, as in the 2s bands of N, O and F, is left out, so its count can be short.", "Energies are from the valence-band top, and states are counted down to −12 eV. A shell may have gaps between its marks, so its centre is a mean and needn't be a level. Weight in a distant band can pull a mark far out, and the centre too.", "The shares of the highest filled and the lowest empty state are means over any states that are degenerate with them. Those within 0.3 eV can differ, since a flatter band nearby can outweigh that state.", "The rest of the states lies in shells that aren't named, such as most elements' outer s, or in no orbital, as between the atoms. Most metals' empty p shells aren't projected on, so their neighbours' counts and shares take in part of that weight."], "caution": "The crystal's structure or ground state is in some doubt; see the notes after the results.", "values": {"filled_shells": {"Fe 3d": {"electrons_per_atom": 6.7, "centre_eV": -0.59, "lower_mark_eV": -3.6, "upper_mark_eV": 0.0}, "H 1s": {"electrons_per_atom": 0.7, "centre_eV": -6.86, "lower_mark_eV": -9.8, "upper_mark_eV": -4.5}, "C 2p": {"electrons_per_atom": 2.8, "centre_eV": -5.44, "lower_mark_eV": -9.7, "upper_mark_eV": -1.8}, "O 2p": {"electrons_per_atom": 4.6, "centre_eV": -3.91, "lower_mark_eV": -7.2, "upper_mark_eV": -1.4}, "Cl 3p": {"electrons_per_atom": 5.0, "centre_eV": -4.21, "lower_mark_eV": -7.6, "upper_mark_eV": -2.2}}, "shares_within_0.3_eV_of_the_valence_band_top_percent": {"Fe 3d": 80, "C 2p": 18, "O 2p": 1, "the rest": 1}, "shares_within_0.3_eV_of_the_conduction_band_bottom_percent": {"C 2p": 66, "O 2p": 17, "Fe 3d": 10, "Cl 3p": 2, "the rest": 4}, "shares_of_the_highest_filled_state_percent": {"Fe 3d": 82, "C 2p": 17, "the rest": 1}, "shares_of_the_lowest_empty_state_percent": {"C 2p": 65, "O 2p": 15, "Fe 3d": 13, "Cl 3p": 2, "H 1s": 1, "the rest": 4}}, "structure": {"cell": {"a": 6.148, "b": 9.883, "c": 11.734, "alpha": 77.21, "beta": 76.58, "gamma": 78.95}, "sites": [["Fe", "2i", 0.1651, 0.2712, 0.2287], ["H", "2i", 0.0144, 0.4362, 0.4065], ["H", "2i", 0.0058, 0.1311, 0.8112], ["H", "2i", 0.0529, 0.8862, 0.5601], ["H", "2i", 0.1642, 0.4893, 0.7921], ["H", "2i", 0.176, 0.4731, 0.0197], ["H", "2i", 0.2533, 0.8185, 0.751], ["H", "2i", 0.2961, 0.6809, 0.2029], ["H", "2i", 0.394, 0.0397, 0.3619], ["H", "2i", 0.4592, 0.3527, 0.3421], ["H", "2i", 0.4733, 0.0644, 0.1245], ["H", "2i", 0.4571, 0.2491, 0.9892], ["H", "2i", 0.4389, 0.6256, 0.8976], ["C", "2i", 0.0121, 0.4749, 0.2112], ["C", "2i", 0.0307, 0.1099, 0.3487], ["C", "2i", 0.0382, 0.1601, 0.025], ["C", "2i", 0.0756, 0.8528, 0.7512], ["C", "2i", 0.0953, 0.1316, 0.1436], ["C", "2i", 0.1059, 0.4351, 0.3163], ["C", "2i", 0.1587, 0.172, 0.808], ["C", "2i", 0.192, 0.4561, 0.1118], ["C", "2i", 0.2111, 0.1876, 0.9137], ["C", "2i", 0.267, 0.0707, 0.3072], ["C", "2i", 0.3005, 0.2097, 0.6999], ["C", "2i", 0.3094, 0.0852, 0.1809], ["C", "2i", 0.3429, 0.3909, 0.2819], ["C", "2i", 0.3964, 0.4037, 0.1553], ["C", "2i", 0.4109, 0.2376, 0.909], ["C", "2i", 0.4483, 0.7225, 0.1995], ["C", "2i", 0.495, 0.266, 0.6956], ["O", "2i", 0.1589, 0.8371, 0.9829], ["Cl", "2i", 0.2367, 0.188, 0.5701], ["Cl", "2i", 0.3348, 0.6791, 0.4393]], "relaxed_in": "r²SCAN+rVV10", "starting_structure": "a measured one from the Crystallography Open Database"}, "ground_state": {"method": "r²SCAN+rVV10", "program": "our DFT code", "energy_above_hull_meV_per_atom": 263, "magnetic_order": "none"}, "notes_on_the_results": {"notes": ["The remaining notes are on the crystal's structure and ground state.", "In our tests on crystals of molecules, so narrow a gap in r²SCAN+rVV10 was typically 40 to 50% narrower than HSE06's."]}, "run_times": {"this_property": ["Our DFT code, r²SCAN+rVV10 single point with density of states (66 atoms, 45 k-points, 300-point k-mesh for the density of states): 8.9 min on 16 vCPUs (Intel Xeon)."]}}